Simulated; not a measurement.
{"formula": "Ru2TaSn", "space_group": "I4/mmm", "property": "optical response and colour of a metal", "method": {"name": "r²SCAN", "program": "dft", "known_error": "In our tests on 21 metals, its reflectance near 633 nm missed the measured one by 4 percentage points in the median, but by 19 to 28 in copper, TiN and AuAl₂, and in an earlier test by 38 in VN."}, "notes": ["The spectrum is that of independent particles, without local fields or spin–orbit coupling. The free electrons' damping isn't calculated, but taken as 0.1 eV. The transitions between bands are smeared by 0.1 eV, and their lifetimes, which would smooth peaks and dips, are left out.", "A reflectance is a flat surface's at normal incidence, and the colour is that of its mirror reflection in daylight. They and ε are means over polarisations. The film is free-standing and has that mean ε, and the sunlight is AM1.5G. The sphere is far smaller than the wavelength, and a value for a range is a mean over photon energy.", "The lowest plasmon is taken as the first energy at which ε₁ rises through zero with an ε₂ under 2, or under 5 if that zero is sharp. The strongest peak of energy loss can lie far higher. Over 8 eV ε₁ often grazes zero, so the plasmon can be many eV wide, and another zero could have counted. Its energy hasn't been tested against measurement."], "caution": "Some of these results are doubtful; see the notes after them.", "structure": {"cell": {"a": 4.294, "c": 6.925}, "sites": [["Ru", "4d", 0, 0.5, 0.25], ["Ta", "2a", 0, 0, 0], ["Sn", "2b", 0, 0, 0.5]], "relaxed_in": "r²SCAN", "starting_structure": "a calculated one from the Open Quantum Materials Database"}, "values": {"unscreened_plasma_energy_of_free_electrons_eV": 4.07, "least_unscreened_plasma_energy_over_polarisations_eV": 1.7, "polarisation_of_plasmon_and_onset": "along c", "lowest_plasmon_eV": 21.13, "interband_onset_eV": null, "reflectance_percent": {"450 nm": 57, "550 nm": 52, "633 nm": 50, "650 nm": 50}, "permittivity_at_633_nm": {"ε1": 24, "ε2": 20}, "interband_ε2": {"0.5 eV": 1.4, "0.75 eV": 4.5, "1 eV": 4.8, "1.25 eV": 6.8, "1.5 eV": 12, "2 eV": 20, "3 eV": 34, "5 eV": 12}, "colour_CIELAB": {"L*": 77, "a*": -1, "b*": -4, "C*": 5}, "sunlight_absorbed_by_an_opaque_piece_percent": 47, "daylight_through_a_10_nm_film_percent": 16, "width_of_hyperbolic_range_eV": 0.79, "absorption_of_a_small_sphere_in_water_um2_per_um3": {"400 to 700 nm": 5.4, "700 to 1350 nm": 3.8}, "mean_interband_ε2_from_800_to_2500_nm": 6.1}, "ground_state": {"method": "r²SCAN", "program": "dft", "energy_above_hull_meV_per_atom": 0, "magnetic_order": "none"}, "notes_on_the_results": {"notes": ["The free electrons' plasma energy is 4.07 eV (1.7 across c and 6.6 along c). The plasmon is given for light polarised along c, where the crystal conducts best. That polarisation's ε₁ first rises through zero at 1.26 eV, but with an ε₂ of 8.4 that is too damped to count as a plasmon. The lowest zero that is sharp, or has little loss, is the plasmon at 21.13 eV.", "Up to 8 eV, the mean ε₂ of the transitions between bands has a local peak of 34 at 3.0 eV. For light polarised along c, the ε₂ of the transitions between bands is already over 1 at 0.3 eV, the lowest energy that is looked at, so no onset is given. But it falls under 1 higher up. Counting only energies below 5 eV, it stays there longest from 0.44 eV, and that stretch ends at 0.68 eV. A clear window, in which it stays under 1 just above the plasmon, is looked for only where the plasmon lies under 5 eV.", "At 633 nm, by axis, ε is 27 + 25i across c and 17 + 11i along c. Depending on the polarisation, it reflects 54% across c and 42% along c, a contrast of 12 points.", "Between 0.5 and 5 eV, a small sphere of it in water absorbs with its most prominent peak at 1.19 eV, where its cross-section for each volume is 6.6 μm² per μm³ and ε is −4.0 + 6.9i for the polarisation that absorbs most. By 5 eV that cross-section has risen further, to 46. The sphere's plasmon needs ε₁ near −3.5 and a small ε₂.", "From 0.36 eV to 1.15 eV the crystal is hyperbolic: ε₁ is negative for one polarisation and positive for another, and in both larger in size than ε₂. The loss matters least at 0.63 eV, where ε is 25 + 5.1i across c and −86 + 18i along c. Its lower end is set by the positive ε₁, and just beyond it ε is 6.8 + 7.6i across c. Its upper end is set by the negative ε₁, and just beyond it ε is −6.1 + 6.6i along c.", "Its free electrons move almost only along one direction. Such a metal often opens a gap by a Peierls distortion, which needs a larger cell or less symmetry than the relaxation allows."]}, "run_times": {"this_property": ["r²SCAN single point with independent-particle optics (4 atoms, 10×10×10 k-mesh, 66 bands, k·p interpolation between the k-points): 34 s on 4 vCPUs (AMD EPYC)."]}}